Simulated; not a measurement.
{"formula": "RbK2PbF8", "space_group": "P2/m", "property": "band gap", "method": {"name": "HSE06, without phonons or spin–orbit coupling, but for the values that name the coupling", "program": "dft", "known_error": "We have no test on such magnets, and in our tests on 44 magnetic insulators of 3d metals HSE06 missed the measured gap by 0.7 eV on average."}, "notes": ["Whether the gap is direct is judged in the zone of the magnetic cell, which is twice as large as the crystal's primitive cell and folds its bands.", "That is with the moments along c, and is only an estimate, since a magnet's band edges may be other states in the two methods.", "The remaining notes are on the crystal's structure and ground state.", "r²SCAN can choose the wrong magnetic order, or give one to a crystal that really has none."], "structure": {"cell": {"a": 5.31, "b": 8.14, "c": 5.444, "beta": 92.19}, "sites": [["Rb", "1a", 0, 0, 0], ["K", "2l", 0.5, 0.2648, 0.5], ["Pb", "1b", 0, 0.5, 0], ["F", "2m", 0.1858, 0, 0.4957], ["F", "2n", 0.2137, 0.5, 0.327], ["F", "4o", 0.2272, 0.31, 0.8805]], "relaxed_in": "r²SCAN", "starting_structure": "a calculated one from the Alexandria database"}, "values": {"band_gap_eV": 4.3, "gap_type": "indirect, but nearly direct", "least_direct_gap_eV": 4.31, "band_gap_with_spin_orbit_eV": 4.3, "sizes_of_the_largest_moments_within_atomic_spheres_μB": {"F": 0.48}}, "ground_state": {"method": "r²SCAN", "program": "dft", "energy_above_hull_meV_per_atom": 44, "band_gap_eV": 2.43, "band_gap_with_spin_orbit_eV": 2.42, "magnetic_order": "antiferromagnetic"}, "notes_on_the_results": {"notes": ["Spin–orbit coupling doesn't change the gap in r²SCAN on this structure, and so is taken not to change HSE06's."]}, "run_times": {"this_property": ["HSE06 single point with band energies (24 atoms, 16 k-points, bands at 5 k-points, spin-polarised): 86 s on 16 vCPUs (Intel Xeon)."]}}